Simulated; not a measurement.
{"formula": "VZn3", "space_group": "R-3m", "property": "magnetocrystalline anisotropy and orbital moments", "method": {"name": "r²SCAN with spin–orbit coupling, in the projected form, by second variation, summed by tetrahedra", "program": "dft", "known_error": "On 20 ferromagnetic metals in our tests, given their measured structures and orders, it had the measured easy direction for 16 and the anisotropy constant within a factor of two for 10, but another order can reverse its sign. r²SCAN has no unique form for spins that can tilt. On 60 random magnets with small cells, in the DFT code but with smearing, older PAW data and coarser k-meshes, the spin–orbit part in its multicollinear form, which we trust less, differed from the projected form's by a median of 21%, and had the other sign for 6. In the projected form, second variation came within 10% of self-consistent runs for 56 of the 58 of those that had both."}, "notes": ["These values belong to the calculated collinear order, which may well not be the real one, and another order would have others.", "The anisotropy is for 0 K, and includes the dipolar energy. We haven't tested the orbital moments against measurements.", "The remaining notes are on the crystal's structure and ground state.", "r²SCAN can give a metal moments that are too large, or that the real one lacks, and can choose the wrong order."], "values": {"anisotropy_constant_MJ_per_m3": 0.0017, "anisotropy_energy_meV_per_magnetic_atom": 0.0006, "easy_axis": "[0.29 −0.29 1]", "hard_axis": "[−0.10 0.10 1]", "direction_is_clear_of_the_k_point_error": false, "orbital_moments_μB": {"spins along [0.29 −0.29 1]": {"V": -0.021}, "spins along [110]": {"V": -0.019}}}, "structure": {"cell": {"a": 8.697, "c": 2.545}, "sites": [["V", "3a", 0, 0, 0], ["Zn", "9e", 0.5, 0, 0]], "relaxed_in": "r²SCAN", "starting_structure": "a calculated one from the Alexandria database"}, "ground_state": {"method": "r²SCAN", "program": "dft", "energy_above_hull_meV_per_atom": 51, "magnetic_order": "antiferromagnetic"}, "notes_on_the_results": {"notes": ["In the calculated order, spins are opposed in all of the V–V pairs at 2.55 Å. The real crystal's pattern can be another.", "Spin–orbit coupling is added to the collinear state by second variation. In r²SCAN the spin moments within atomic spheres are V ±1.51 μB.", "The easiest direction comes out as [0.29 −0.29 1]. Spins along [110] cost 0.0006 meV per magnetic atom more, and along [−0.10 0.10 1], the hardest, 0.0088. The barrier between the first two is K = 0.0017 MJ/m³, to within about 0.0012 from the k-points and how they are summed. K is too near its error, so which direction is easier isn't settled.", "In meV per magnetic atom, the energy along [110] less that along [0.29 −0.29 1] is made of +0.0069 from spin–orbit coupling in second variation with smearing, +0.0005 from removing the smearing and −0.0069 from the dipolar fields between the atoms (without a sample's shape). Half the change in each element's spin–orbit energy is V −0.0012, Zn +0.0080. That splits what two elements cause together equally between them, and would add up to the first part if second order were exact.", "Orbital moments are means over a site's atoms, projected on orthogonalised (Löwdin) atomic orbitals, in second variation, and positive where parallel to the atom's spin.", "The dipolar part is summed over the spin density of the run without spin–orbit coupling. It leaves out each atom's field on itself, taking an atom to be all the points that lie nearest to it. With touching spheres as the atoms, it would be −0.0076 meV per magnetic atom, in place of −0.0069.", "In its projected form, r²SCAN sees the spin density only along the direction that is being tested, so a tilt of the spins away from that direction has no exchange field.", "The finest k-mesh has 3,024 points. The directions' energies are summed on it by tetrahedra, which have no smearing but converge more slowly with the k-mesh. The density, the spin and orbital moments and the elements' shares have a Gaussian smearing of 0.1 eV. The PAW data and the cutoff, of 429 eV, are the defaults of the DFT code.", "The remaining notes are on the crystal's structure and ground state.", "The crystal's relaxation began in space group Imm2 with 4 atoms in the primitive cell, and ended within 0.03 Å of the higher symmetry of space group R-3m.", "The crystal lies 51 meV per atom above another structure of this formula, a measured one (COD 1527225) in space group Pm-3m."]}, "run_times": {"this_property": ["r²SCAN single point (8 atoms, 378 k-points, spin-polarised): 19 s on 4 vCPUs (Intel Xeon).", "NumPy and SciPy, dipolar sum over the spin density: 2 s on 4 vCPUs (Intel Xeon).", "r²SCAN single point with force-theorem magnetic anisotropy, continued from the converged state (8 atoms, 378 k-points, 3,024-point k-mesh for the non-self-consistent bands, spin-polarised): 6.5 min on 4 vCPUs (Intel Xeon).", "Together these used 28 vCPU-minutes."]}}